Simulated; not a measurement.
{"formula": "RbK5Cl6", "space_group": "C2/m", "property": "spin–orbit splittings at the band edges", "method": {"name": "r²SCAN with spin–orbit coupling", "program": "dft", "known_error": "In our tests on 11 semiconductors with no atom heavier than tellurium, r²SCAN's split-off energies were typically 5% under the measured ones (in Carrier and Wei, arXiv:cond-mat/0403409), while its gaps are usually too narrow, and its spin splittings have had only one test against measurement (Sakano et al., arXiv:1205.3005)."}, "notes": ["The bands, and so the gap, were made self-consistent with spin–orbit coupling, with no atom moved.", "The crystal has an inversion, which with time reversal keeps every level twofold, so no band's spins are split.", "The remaining notes are on the crystal's structure and ground state.", "The gap of a halide in r²SCAN+rVV10 is typically 25 to 35% too narrow, by our tests."], "caution": "Some of these results are doubtful; see the notes after them.", "structure": {"cell": {"a": 7.703, "b": 13.339, "c": 7.701, "beta": 109.5}, "sites": [["Rb", "2a", 0, 0, 0], ["K", "2d", 0, 0.5, 0.5], ["K", "4g", 0, 0.3331, 0], ["K", "4h", 0, 0.1653, 0.5], ["Cl", "4i", 0.2566, 0, 0.7452], ["Cl", "8j", 0.2444, 0.3293, 0.7456]], "relaxed_in": "r²SCAN+rVV10", "starting_structure": "a calculated one from the Alexandria database"}, "values": {"r²SCAN_gap_without_the_coupling_eV": 5.86, "r²SCAN_gap_with_the_coupling_eV": 5.82, "valence_top_at": "Γ", "conduction_bottom_at": "Γ", "valence_spin_splitting_meV": 0, "valence_spin_splitting_coefficient_α_eV_Å": 0, "conduction_spin_splitting_meV": 0, "conduction_spin_splitting_coefficient_α_eV_Å": 0}, "ground_state": {"method": "r²SCAN+rVV10", "program": "dft", "energy_above_hull_meV_per_atom": 4, "magnetic_order": "none"}, "notes_on_the_results": {"notes": ["Without the coupling, the valence edge at Γ has three levels within 4.8 meV. With it, the second pair of levels there lies 3.1 meV lower than the first, and the third 125 meV lower. The closest fit to one threefold level has a split-off energy of 123 meV. That doesn't count as a value, since without the coupling another level lies only 298 meV beyond them, and may be among those pairs.", "Without the coupling, the conduction edge isn't a threefold level that lies clear of the other bands, so it gets no split-off energy."]}, "run_times": {"this_property": ["r²SCAN single point, 2 runs (12 atoms): 9 s (3×3×3 k-mesh) and 20 s (5×5×5 k-mesh) on 4 vCPUs (Intel Xeon).", "r²SCAN single point with band energies (12 atoms, 3×3×3 k-mesh, bands at 80 k-points): 8 s on 16 vCPUs (Intel Xeon).", "r²SCAN single point with band energies (12 atoms, 3×3×3 k-mesh, bands at 5 k-points): 10 s on 4 vCPUs (Intel Xeon).", "r²SCAN+SOC single point with band energies (12 atoms, 3×3×3 k-mesh, with a search for the band edges over many further k-points): 8 s on 16 vCPUs (AMD EPYC).", "Together these used 6.9 vCPU-minutes."]}}